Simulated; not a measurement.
{"formula": "PdIn", "space_group": "C2/m", "property": "Bader charges", "method": {"name": "r²SCAN, with Bader's analysis of the density", "program": "our DFT code", "known_error": "In our tests on over 100 crystals, our DFT code's and VASP's mean charges of an element differed by 0.01 e in the median, and by about 0.3 e at most, in perchlorates, where our DFT code's match a calculation with all the electrons."}, "notes": ["Sites are numbered by element in the order of the structure's list, and are given only where an element's atoms differ by 0.05 e or more.", "A Bader charge is not an oxidation state: in a salt it's usually smaller, and in an alloy it also counts how the atoms share the space.", "Our own script averages the atoms' charges, and gives any maximum of the density on a bond between two like atoms of a non-metal or metalloid to those atoms.", "Electrons between the atoms, as in an electride, count as an atom's unless the density has a maximum there."], "values": {"mean_charges_e": {"Pd": -0.59, "In": 0.59}, "charges_of_unlike_sites_e": {"Pd1": -0.57, "Pd2": -0.55, "Pd3": -0.63, "In1": 0.56, "In2": 0.57, "In3": 0.62}, "mean_basin_volumes_Å3": {"Pd": 18.8, "In": 18.6}}, "structure": {"cell": {"a": 13.179, "b": 4.425, "c": 7.583, "beta": 122.38}, "sites": [["Pd", "2a", 0, 0, 0], ["Pd", "4i", 0.1065, 0, 0.4467], ["Pd", "4i", 0.2594, 0, 0.2695], ["In", "2d", 0, 0.5, 0.5], ["In", "4i", 0.1499, 0, 0.8493], ["In", "4i", 0.372, 0, 0.7567]], "relaxed_in": "r²SCAN", "starting_structure": "a calculated one from the Alexandria database"}, "ground_state": {"method": "r²SCAN", "program": "our DFT code", "energy_above_hull_meV_per_atom": 3, "magnetic_order": "none"}, "run_times": {"this_property": ["Our DFT code, r²SCAN single point with Bader charges (10 atoms, 540 k-points): 20 s on 16 vCPUs (Intel Xeon)."]}}